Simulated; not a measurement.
{"formula": "Na8CeSi6O18", "space_group": "R-3m", "property": "spin–orbit splittings at the band edges", "method": {"name": "r²SCAN with spin–orbit coupling", "program": "dft", "known_error": "In our tests on 11 semiconductors with no atom heavier than tellurium, r²SCAN's split-off energies were typically 5% under the measured ones (in Carrier and Wei, arXiv:cond-mat/0403409), while its gaps are usually too narrow, and its spin splittings have had only one test against measurement (Sakano et al., arXiv:1205.3005)."}, "notes": ["The bands, and so the gap, were made self-consistent with spin–orbit coupling, with no atom moved.", "The crystal has an inversion, which with time reversal keeps every level twofold, so no band's spins are split.", "The remaining notes are on the crystal's structure and ground state.", "The gap in r²SCAN is typically 20 to 30% too narrow, by our tests."], "structure": {"cell": {"a": 10.471, "c": 13.319}, "sites": [["Na", "6c", 0, 0, 0.2512], ["Na", "9d", 0.5, 0, 0.5], ["Na", "9e", 0.5, 0, 0], ["Ce", "3a", 0, 0, 0], ["Si", "18h", 0.1497, 0.8503, 0.5666], ["O", "18g", 0.2511, 0, 0.5], ["O", "18h", 0.0943, 0.9057, 0.1075], ["O", "18h", 0.1141, 0.8859, 0.675]], "relaxed_in": "r²SCAN", "starting_structure": "a measured one from the Crystallography Open Database"}, "values": {"r²SCAN_gap_without_the_coupling_eV": 2.25, "r²SCAN_gap_with_the_coupling_eV": 2.17, "valence_top_at": "Γ", "conduction_bottom_at": "Γ", "valence_spin_splitting_meV": 0, "valence_spin_splitting_coefficient_α_eV_Å": 0, "conduction_spin_splitting_meV": 0, "conduction_spin_splitting_coefficient_α_eV_Å": 0}, "ground_state": {"method": "r²SCAN", "program": "dft", "energy_above_hull_meV_per_atom": 12, "magnetic_order": "none"}, "notes_on_the_results": {"notes": ["Without the coupling, neither edge is a threefold level that lies clear of the other bands, so no split-off energy is given."]}, "run_times": {"this_property": ["r²SCAN+SOC single point with band energies (33 atoms, 3×3×3 k-mesh, with a search for the band edges over many further k-points): 4.4 min on 16 vCPUs (AMD EPYC)."]}}